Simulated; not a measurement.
{"formula": "LiInCr4O8", "space_group": "F-43m", "property": "refractive index and optical absorption", "method": {"name": "r²SCAN+U by independent particles, moved to HSE06's gap, without excitons, local fields, phonons or spin–orbit coupling", "program": "dft", "known_error": "We have no test on magnets, and in our tests on 54 other crystals with direct gaps over 1.2 eV, it missed the refractive index measured below the gap by 3% on average."}, "notes": ["In a magnet one shift for all transitions is crude, and those within an ion's own shell, which colour many such crystals, are missing. Its magnetic order, with its orbitals, has less symmetry than the given structure, and so adds to any difference between polarisations. Domains, or warmth, would average that part out.", "Spin–orbit coupling, which is left out, may change the gap and this spectrum.", "The onsets share the error of HSE06's gap. In our tests on 44 magnetic insulators of 3d metals, HSE06 missed the measured gap, mostly an edge of absorption, by 0.7 eV on average, and was usually too wide.", "The remaining notes are on the crystal's structure and ground state.", "In our tests on oxides, the gap in r²SCAN with a U missed measured ones by 0.5 eV on average, and was about as often too wide as too narrow.", "r²SCAN+U can choose the wrong magnetic order, or give one to a crystal that really has none."], "caution": "Some of these results are doubtful; see the notes after them.", "values": {"refractive_index_at_long_wavelengths": 2.04, "electronic_permittivity": 4.18, "refractive_index_at_589_nm": 2.09, "abbe_number": 30, "onset_of_direct_absorption_at_1_per_μm_eV": 4.35, "onset_above_band_gap_eV": 0.25, "onset_of_direct_absorption_at_10_per_μm_eV": 4.67, "direct_absorption_at_589_nm_per_μm": 0, "efficiency_of_an_ideal_solar_cell_0.5_μm_thick_by_direct_absorption_percent": 0.0}, "structure": {"cell": {"a": 8.432}, "sites": [["Li", "4a", 0, 0, 0], ["In", "4c", 0.25, 0.25, 0.25], ["Cr", "16e", 0.6285, 0.6285, 0.6285], ["O", "16e", 0.3896, 0.3896, 0.3896], ["O", "16e", 0.8623, 0.8623, 0.8623]], "relaxed_in": "r²SCAN+U (U = 1 eV on Cr)", "starting_structure": "a calculated one, made by putting other elements into a structure from the Materials Project or the Crystallography Open Database and relaxing it with the learned potential PET-OMat"}, "ground_state": {"method": "r²SCAN+U", "program": "dft", "energy_above_hull_meV_per_atom": 0, "magnetic_order": "antiferromagnetic"}, "notes_on_the_results": {"notes": ["Every transition is moved up by 1.43 eV, which makes the least direct gap 4.11 eV, as in HSE06. That is also its band gap.", "The transition across r²SCAN+U's least direct gap is weak: its Kane energy 2|p|²/m is 0.01 eV, as a mean over polarisations. The first transition at that point whose mean Kane energy is 1 eV or more lies 2.08 eV higher.", "Some polarisation reaches 1 per μm at 4.32 eV, and at 4.45 eV all of them do, a spread of 0.13 eV.", "Up to 11 eV, the mean ε₂, smoothed by 0.1 eV, has peaks of 1.6 at 4.9 eV, 6.6 at 7.7 eV and 6.3 at 8.7 eV.", "The order of its spins splits polarisations that the given structure makes alike, so the spread of the onsets is unsure, and the birefringence may owe something to that order.", "The remaining notes are on the crystal's structure and ground state.", "In its magnetic order, a distortion strains the crystal by up to 0.5% and shifts atoms by up to 0.02 Å, which is averaged out in the structure that is given."]}, "run_times": {"this_property": ["HSE06 single point (28 atoms, 32 k-points, spin-polarised): 47 s on 16 vCPUs (AMD EPYC).", "r²SCAN+U single point with independent-particle optics (28 atoms, 216 k-points, 231 bands, k·p interpolation between the k-points, spin-polarised): 1.7 min on 16 vCPUs (AMD EPYC).", "r²SCAN+U single point with independent-particle optics (28 atoms, 216 k-points, 1 k-point for the optics, 81 empty bands, spin-polarised): 3.0 min on 16 vCPUs (Intel Xeon).", "Together these used 87 vCPU-minutes."]}}